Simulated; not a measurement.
{"formula": "K3CeP2S8", "space_group": "P2_1/c", "property": "effective masses", "method": {"name": "r²SCAN+rVV10 without spin–orbit coupling or phonons, as the bare bands' conductivity masses, averaged over each edge's carriers at 300 K", "program": "The DFT code and BoltzTraP2 26.3.1"}, "notes": ["A carrier's mass is the harmonic mean over directions.", "The distance to the next band is the least at one k-point, among the states within 0.1 eV of the edge.", "A density-of-states mass is that of one band with both spins which would hold as many carriers.", "Spin–orbit coupling splits a degenerate valence top, and can make the holes' density-of-states mass lighter.", "The moments are held in their order, which a real crystal may have lost at 300 K. Another order, even of nearly the same energy, can halve or double a heavy mass.", "Values are capped at 50 mₑ. A heavier mass is only rough, and the interpolation's noise can make it far too light.", "Coordinates of k are in the reciprocal axes of the conventional cell.", "The remaining notes are on the crystal's structure and ground state.", "r²SCAN leaves the 4f electron of trivalent Ce at the Fermi level, which can make an insulator a metal. A partly filled 4f shell has several states in r²SCAN, and a calculation can end in one that is up to 0.1 eV per atom above the lowest.", "r²SCAN+rVV10 can choose the wrong magnetic order, or give one to a crystal that really has none."], "caution": "Some of these results are doubtful; see the notes after them.", "structure": {"cell": {"a": 9.058, "b": 16.939, "c": 9.397, "beta": 91.15}, "sites": [["K", "4e", 0.1151, 0.2102, 0.3684], ["K", "4e", 0.2293, 0.026, 0.9827], ["K", "4e", 0.3834, 0.7034, 0.6277], ["Ce", "4e", 0.2763, 0.5137, 0.0323], ["P", "4e", 0.0242, 0.6002, 0.775], ["P", "4e", 0.4906, 0.1051, 0.2508], ["S", "4e", 0.04, 0.02, 0.3146], ["S", "4e", 0.0648, 0.6282, 0.5719], ["S", "4e", 0.165, 0.6589, 0.9105], ["S", "4e", 0.1886, 0.1301, 0.6787], ["S", "4e", 0.2901, 0.622, 0.2805], ["S", "4e", 0.3665, 0.1749, 0.1253], ["S", "4e", 0.454, 0.5154, 0.7448], ["S", "4e", 0.4573, 0.1284, 0.463]], "relaxed_in": "r²SCAN+rVV10", "starting_structure": "a measured one from the Crystallography Open Database"}, "values": {"electron_mass_mₑ": "over 50", "electron_masses_by_direction_mₑ": {"at 14° from a": "over 50", "at 14° from the normal to the ab plane": "over 50", "along b": "over 50"}, "electron_density_of_states_mass_mₑ": 16, "effective_density_of_conduction_states_at_300_K_per_cm3": 1.6e+21, "conduction_bottom_at": "near k = (0.22, 0, 0.21)", "distance_to_the_next_conduction_band_of_its_spin_eV": 0.0, "distance_to_the_conduction_bottom_of_the_other_spin_eV": 0.58, "hole_mass_mₑ": "over 50", "hole_masses_by_direction_mₑ": {"at 9° from a": "over 50", "at 9° from the normal to the ab plane": "over 50", "along b": "over 50"}, "hole_density_of_states_mass_mₑ": 13, "effective_density_of_valence_states_at_300_K_per_cm3": 1.2e+21, "valence_top_at": "zone-boundary point k = (0, 0.5, 0.5)", "distance_to_the_next_valence_band_of_its_spin_eV": 0.0, "distance_to_the_valence_top_of_the_other_spin_eV": 1.17}, "ground_state": {"method": "r²SCAN+rVV10", "program": "dft", "energy_above_hull_meV_per_atom": 0, "magnetic_order": "ferromagnetic", "kind_of_order_is_decided_in_this_method": false}, "notes_on_the_results": {"notes": ["The conduction band comes within 0.02 eV of its bottom at Γ too.", "Electrons, whose edge lies at a point near k = (0.22, 0, 0.21): 56 mₑ at 14° from a, 190 at 14° from the normal to the ab plane and 760 along b, with a harmonic mean of 120. Their band comes within 0.02 eV of that edge at Γ, where the gap counts as direct. Their density-of-states mass, that of one band with both spins which would hold as many carriers as all their valleys do, is 15.9 mₑ. Two bands of one spin meet at the edge, to within 5 meV. The other spin's edge lies about 0.58 eV higher.", "The valence band comes within 0.02 eV of its top at Γ too.", "Holes, whose edge lies at the zone-boundary point k = (0, 0.5, 0.5): 220 mₑ at 9° from a, 1200 at 9° from the normal to the ab plane and 5000 along b, with a harmonic mean of 550. Their band comes within 0.02 eV of that edge at Γ, where the gap counts as direct. Their density-of-states mass, that of one band with both spins which would hold as many carriers as all their valleys do, is 13.3 mₑ. Two bands of one spin meet at the edge, to within 5 meV. The other spin's edge lies about 1.17 eV lower.", "HSE06 puts the conduction bottom at zone-boundary point k = (0.5, 0, −0.5), so the electrons' masses may differ from these.", "HSE06 puts the valence top at zone-boundary point k = (0.5, 0, −0.5), so the holes' masses may differ from these.", "The gap of these bands, 0.93 eV, is well under HSE06's, 3.45, so their edges may be other states than the real ones, or have other shapes.", "The conduction band may be cerium's 4f, which r²SCAN misplaces.", "A check of the slopes at some points suggests that the interpolation makes the electrons about 8% too heavy.", "The remaining notes are on the crystal's structure and ground state.", "The magnetic order is undecided, since the lowest states are too close to rank with confidence.", "Beside the open 4f shell of trivalent Ce, the gap in r²SCAN+rVV10 usually opens at the 4f levels, and one of this size was typically a third of HSE06's in our tests."], "on_the_method": {"known_error": "We have no test on magnets or on bands as narrow as its electrons' and holes', whose masses depend strongly on the functional, and whose real carriers often hop as small polarons."}}, "run_times": {"this_property": ["r²SCAN+rVV10 single point with band energies, with its SCF unconverged, 7 runs (56 atoms, 36 k-points, spin-polarised): from 15 min to 18 min (both of those: bands at 160 k-points) on 16 vCPUs (AMD EPYC), summing to 1.9 h.", "r²SCAN+rVV10 single point with band energies, 7 runs (56 atoms, 36 k-points, spin-polarised): from 16 min to 27 min (both of those: bands at 160 k-points) on 32 vCPUs, summing to 2.5 h.", "BoltzTraP2, band interpolation and Boltzmann transport (56 atoms, 16 bands, 20 irreducible k-points): 2 s on 4 vCPUs (AMD EPYC).", "Together these used 112 vCPU-hours."]}}